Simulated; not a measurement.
{"title": "A matched pair for the selective deposition of Mo: MoCl₅, with no inhibitor, on Pt(111) and on SiO₂", "precursor": "MoCl₅ [molybdenum pentachloride]", "co-reactant": "H₂ [hydrogen]", "series": ["Selective deposition: MoCl₅ [molybdenum pentachloride], with no inhibitor, on two surfaces. The first is each member in turn, and the second is amorphous SiO₂ with 4.1 OH per nm²", "Selective deposition: each precursor, with no inhibitor, on two surfaces. The first is bare Pt(111), and the second is amorphous SiO₂ with 4.1 OH per nm²"], "method": "Plane-wave PAW DFT, on periodic slabs. Learned potentials quenched any glass and proposed the poses and paths, and r²SCAN+rVV10 refined the lowest, so it gives the structures, bond lengths and charges. The other functionals' energies are single points on those structures, with hybrids only where the slab has a gap. A lower pose or path may exist, and only a few sorts of first reaction were searched.", "known_errors": "Such calculations failed our test of whether they predict a measured selectivity. A kinetic rule, which we fixed beforehand, turned their energies into a call of growth on one surface, on the other, or with no selectivity. It was right for 22 of 50 published cases (44%), where always saying “no selectivity” is right for 25. Of the 25 selective cases it got 6 and had 3 backwards, and it called 9 of the other 25 selective. Where all the functionals agreed it was right for 19 of 38. On 24 further cases it got 11, as does that same guess. This tests the slabs, the energies and that rule together, and says nothing of any one energy's accuracy. The simpler comparisons of rates that are given here weren't tested themselves, and neither they nor the methods' agreement should be read as a forecast of whether or where a film grows. Each surface is one small, ideal patch, which is taken to stay as it is. A rate is that of the most reactive site that was found, however scarce, so a face with few such sites can seem as reactive as one with many. Steps, grain boundaries, dirt, later reactions, the precursor's decomposition in the gas and the growth of nuclei are left out, so a ratio of first steps' rates isn't a film's selectivity. This method's transition states missed our check against measurements: r²SCAN+rVV10 put 18 of 19, mostly of small molecules on silicon and metals, lower against the gas than experiments do, and was off by 0.38 eV on average (76% of their mean size, or 3.7 decades in a rate at 250 °C), and rev-vdW-DF2 by 0.30 eV (59%). A second check judged r²SCAN+rVV10's mean errors by pass marks that we fixed beforehand. Its measurements are mostly of small molecules, and its desorptions mostly of weakly bound ones, near 200 K. The 55 free-energy barriers to desorption from metals were 22% off, mostly too high, which passes, but is no better than guessing one value for all (rev-vdW-DF2 was 30% off, mostly too low, and misses). Without Au and Ag r²SCAN+rVV10's error is 32%, which would miss. The 31 on bare oxides and graphite were 18% off, which passes (rev-vdW-DF2 was 29% off, and misses). The 20 prefactors of desorption were 1.5 decades off, mostly too high, which only just passes, but is no better than guessing one value for all. The 16 free-energy barriers to a first reaction on metals were 26% off, mostly too low, which misses (rev-vdW-DF2 was 26% off, mostly too low, and misses). The 14 free-energy barriers to a layer's decomposition on metals were 51% off, mostly too high, which misses, and is no better than guessing one value for all (rev-vdW-DF2 was 50% off, and misses). The worst was four times too high, in a perfect layer that left its fragments no free site, and 3 more layers gave no value. The 10 chances that a precursor reacts at a collision were 4.2 decades off, too high in 8, which misses, and is no better than guessing one value for all (rev-vdW-DF2 was 4.0 decades off, too high in 8, and misses). About half of those references are our estimates from the dose that saturates a face, whereas the calculation is for its best site. The 12 chances that H₂ or CH₄ reacts at a collision with a metal were 1.6 decades off, too high in 12, which passes (rev-vdW-DF2 was 1.0 decades off, too high in 10, and passes). The 43 full layers' densities were 27% off, which misses. On metals the outcome was right for 42 of 43 molecules that react on heating, and 18 of 27 that leave whole, which misses. Another 5 of its slowest cases hadn't ended. No rate was checked for a precursor of Mo, Ru or Hf, on a native oxide, or for any precursor on a layer. The SiO₂ slab isn't in its lowest form. The values here count from the slab as it was prepared, unless they say otherwise.", "definitions": "Energies are electronic ones, in eV, with no zero-point term. A binding energy, a top and a reaction energy count from the surface and the molecule apart, and are negative where they lie lower. A reaction's top is its highest saddle, or what stands in for one, and its products may lie higher still. Its barrier is that top above the whole molecule's bound state, as it's given. No barrier was searched between that state and the gas or a path's start, so the desorption barrier is taken as the binding's size. A reaction's values are those of the site where its path was followed, and its product may lie lower at another. A table of the fastest reaction's rates takes each method's own fastest at each temperature. A star marks what is bound to the surface, and ·H a molecule or ligand that has taken up a hydrogen.", "rates": {"about": "Rates are by transition-state theory, from each named method's energies on r²SCAN+rVV10's structures, with a value for each temperature. The spread is the range of the methods' logarithms. rev-vdW-DF2 and optB88-vdW are close kin, so their agreement shows little. Gases are ideal, with their translation, rigid rotation, symmetry number and spin. Calculated vibrations are r²SCAN+rVV10's harmonic ones, of the whole molecule and of the surface's light atoms that it engages. A small imaginary one counts as real, and any under 50 cm⁻¹ is raised to that. Estimated vibrations come from a rule of ours, which turns a gas's rigid motions into soft vibrations and is fitted to calculated ones, so their prefactors are only typical ones. On 919 calculated states, most of them outside that fit, it misses the free energy's thermal part by 12% on average (about 13-fold in a rate at 280 °C), and by far more with bulky ligands, so it's shifted to match a like calculated state where there is one. Where H₂ meets a precursor's fragment, the estimate for a top or an added product is instead the median of the like calculated ones, which misses those by 7% on average. Every site is taken to cover 0.2 nm², to match the calculated one, to ignore its neighbours and to trap each molecule that strikes it while it's empty. Desorption follows from that by detailed balance. “At once” marks a constant over kT/h, about 10¹³ s⁻¹, where this theory fails and no spread is given. A reaction's rate is how fast an unreacted site is converted for good, if that were its only reaction. A product can fall back until its by-product leaves, or until a further step uses it up, which is assumed to take a second. Only the time that a site spends unreacted is counted, so a rate can exceed that step's. A reaction with no barrier, whose product lies below the bound molecule, is taken straight from the gas, with no wait as that molecule, so its rate is an upper limit. An H atom that splits off an arriving molecule on a metal is assumed not to return. The rate includes the wait for a molecule, so it can't exceed the collisions, and methods that all reach that limit may still differ on the barrier. Tunnelling, other conformers and a weakly bound molecule's free gliding are left out, so the spread isn't the whole error. These are single steps on an ideal face, and not rates of growth.", "celsius": [250, 400, 550], "pressures_Pa": {"precursor": 10, "co-reactant": 100}}, "surfaces": {"Pt(111)": {"is": "bare Pt(111)", "work_function_eV": {"r²SCAN+rVV10": 5.82}}, "SiO₂": {"is": "amorphous SiO₂ with 4.1 OH per nm²", "note": "This is one patch of 1.5 nm² of one glass, whose sites differ from each other and from other patches'. It has strained small rings, and hollows about 5 Å deep.", "slab's_band_edges_from_the_vacuum_eV": {"r²SCAN+rVV10": {"highest_filled": -8.15, "lowest_empty": -1.93}, "HSE06-D3(BJ)": {"highest_filled": -9.09, "lowest_empty": -1.75}}}}, "precursor_on_the_clean_surfaces": {"Pt(111)": {"cell": "1.07 nm², 64 atoms before the gas, 3×3 k-points and 570 eV", "doubts": ["Some of these results are doubtful; see the notes after them."], "whole_molecule": {"held_by": "2 bonds between its Mo and the face's Pt and 4 bonds between its Cl and the face's Pt", "shortest_distances_Å": {"its Mo to the face's Pt": 2.5, "its Cl to the face's Pt": 2.38}, "its_most_stretched_bond": "Mo–Cl, by 17%", "bader_charge_of_the_bound_molecule_e": -0.37, "binding_energy_eV": {"r²SCAN+rVV10": -3.28, "rev-vdW-DF2": -2.52, "optB88-vdW": -2.5, "spread": "0.78 eV (24%)"}, "vibrations": "calculated", "desorption": {"log10_prefactor_per_second_at_400_C": 17.8, "log10_rate_constant_per_second": {"r²SCAN+rVV10": [-12.5, -5.7, -1.4], "rev-vdW-DF2": [-5.1, 0.0, 3.2], "optB88-vdW": [-4.9, 0.2, 3.4], "spread": [7.6, 5.9, 4.8]}}}, "fastest_reaction_by_r²SCAN+rVV10_at_400_C": {"equation": "MoCl₅ → MoCl₄* + Cl*", "doubts": ["Some of these results are doubtful; see the notes after them."], "sort": "scission of its Mo–Cl bond", "lengths_at_its_top_Å": {"Mo–Cl, parting": 3.59}, "bader_charge_of_the_gas's_atoms_at_its_end_e": -0.41, "barrier_eV": {"r²SCAN+rVV10": 0.18, "rev-vdW-DF2": 0.16, "optB88-vdW": 0.15, "spread": "0.03 eV (17%)"}, "top_eV": {"r²SCAN+rVV10": -3.11, "rev-vdW-DF2": -2.36, "optB88-vdW": -2.35, "spread": "0.76 eV (24%)"}, "reaction_energy_eV": {"r²SCAN+rVV10": -3.42, "rev-vdW-DF2": -2.58, "optB88-vdW": -2.5, "spread": "0.92 eV (27%)"}, "vibrations": "calculated", "log10_prefactor_per_second_at_400_C": 12.9, "notes_on_the_results": {"doubts": ["By r²SCAN+rVV10 at 400 °C its product mostly falls back, so its rate rests on the assumed further step, and would be higher if that is quicker, as when its parts move apart on the metal or one of them desorbs."]}}, "log10_rate_of_the_fastest_reaction_per_site_per_second": {"r²SCAN+rVV10": [1.7, 1.4, 1.2], "rev-vdW-DF2": [0.9, 0.8, 0.6], "optB88-vdW": [0.4, 0.4, 0.3], "spread": [1.3, 1.0, 0.9]}, "notes_on_the_results": {"doubts": ["In r²SCAN+rVV10 the sizes of the face's moments grow by 4 μB in all under the bound molecule, and the binding includes that change.", "The program warned of the electronic state or energy of the bound molecule (unconfirmed state)."]}}, "SiO₂": {"cell": "1.45 nm², 101 atoms before the gas, 1×1 k-points and 540 eV", "whole_molecule": {"held_by": "1 bond between its Mo and the face's O and 1 hydrogen bond between its Cl and the face's H", "shortest_distances_Å": {"its Mo to the face's O": 2.28, "its Cl to the face's H": 2.11}, "bader_charge_of_the_bound_molecule_e": -0.04, "binding_energy_eV": {"r²SCAN+rVV10": -1.08, "rev-vdW-DF2": -0.9, "optB88-vdW": -1.18, "HSE06-D3(BJ)": -1.15, "spread": "0.28 eV (26%)"}, "vibrations": "calculated", "desorption": {"log10_prefactor_per_second_at_400_C": 17.6, "log10_rate_constant_per_second": {"r²SCAN+rVV10": [8.3, 10.4, 11.7], "rev-vdW-DF2": [10.0, 11.7, 12.8], "optB88-vdW": [7.4, 9.7, 11.1], "HSE06-D3(BJ)": [7.6, 9.9, 11.3], "spread": [2.6, 2.0, 1.7]}}}, "fastest_reaction_by_r²SCAN+rVV10_at_400_C": {"equation": "O–H* + MoCl₅ → O–MoCl₄* + HCl", "doubts": ["Some of these results are doubtful; see the notes after them."], "sort": "exchange of its Cl with the face's O–H", "lengths_at_its_top_Å": {"O–H, parting": 1.83, "H–Cl, forming": 1.31, "Mo–O, forming": 1.96}, "barrier_eV": {"r²SCAN+rVV10": 0.66, "rev-vdW-DF2": 0.6, "optB88-vdW": 0.56, "HSE06-D3(BJ)": 0.64, "spread": "0.10 eV (15%)"}, "reaction_energy_with_the_by_product_in_the_gas_eV": {"r²SCAN+rVV10": -0.2, "rev-vdW-DF2": -0.15, "optB88-vdW": -0.4, "HSE06-D3(BJ)": -0.35, "spread": "0.25 eV (125%)"}, "the_same_with_the_product_settled_to_a_lower_form_which_the_rates_do_not_use_eV": {"r²SCAN+rVV10": -0.67, "rev-vdW-DF2": -0.5, "optB88-vdW": -0.65, "HSE06-D3(BJ)": -0.72, "spread": "0.22 eV (33%)"}, "desorption_barrier_of_the_by_product_eV": {"r²SCAN+rVV10": 0.34, "rev-vdW-DF2": 0.31, "optB88-vdW": 0.4, "HSE06-D3(BJ)": 0.37, "spread": "0.09 eV (26%)"}, "vibrations": "calculated", "log10_prefactor_per_second_at_400_C": 13.3, "notes_on_the_results": {"doubts": ["Another proposed path, which might be lower, came to nothing in DFT."]}}, "log10_rate_of_the_fastest_reaction_per_site_per_second": {"r²SCAN+rVV10": [3.1, 2.3, 1.8], "rev-vdW-DF2": [2.2, 1.6, 1.2], "optB88-vdW": [4.1, 3.7, 3.1], "HSE06-D3(BJ)": [3.8, 3.0, 2.4], "spread": [1.9, 2.1, 1.9]}, "other_reactions": [{"equation": "MoCl₅ → MoCl₄* + Cl*", "no_result": "DFT followed it, but its top, its product or its rate was unsound, so its values are left out. As calculated it wasn't clearly faster than those that are given, though it might be."}]}}, "co_reactant_on_the_clean_surface": {"Pt(111)": {"cell": "1.07 nm², 64 atoms before the gas, 3×3 k-points and 570 eV", "doubts": ["Some of these results are doubtful; see the notes after them."], "whole_molecule": {"held_by": "no bond or hydrogen bond, going by distances", "shortest_distances_Å": {"its H to the face's Pt": 2.55}, "bader_charge_of_the_bound_molecule_e": -0.01, "binding_energy_eV": {"r²SCAN+rVV10": -0.08, "rev-vdW-DF2": -0.05, "optB88-vdW": -0.07, "spread": "0.03 eV"}, "vibrations": "calculated", "desorption": {"log10_prefactor_per_second_at_400_C": 10.8, "log10_rate_constant_per_second": {"r²SCAN+rVV10": [11.1, 11.1, 11.0], "rev-vdW-DF2": [11.4, 11.3, 11.2], "optB88-vdW": [11.2, 11.2, 11.1], "spread": [0.3, 0.2, 0.2]}}}, "fastest_reaction_by_r²SCAN+rVV10_at_400_C": {"equation": "H₂ → H* + H* (one of its paths)", "doubts": ["Some of these results are doubtful; see the notes after them."], "sort": "a reaction in which its H–H bond parts", "bader_charge_of_the_gas's_atoms_at_its_end_e": -0.01, "reaction_energy_eV": {"r²SCAN+rVV10": -1.05, "rev-vdW-DF2": -0.78, "optB88-vdW": -0.69, "spread": "0.36 eV (34%)"}, "vibrations": "calculated", "notes_on_the_results": {"doubts": ["No barrier was found on the path to its product. By r²SCAN+rVV10 at 400 °C its H could return within a second, so its rate holds only if that H is carried off."]}}, "log10_rate_of_the_fastest_reaction_per_site_per_second": {"r²SCAN+rVV10": [6.2, 6.2, 6.1], "rev-vdW-DF2": [6.2, 6.2, 6.1], "optB88-vdW": [6.2, 6.2, 6.1], "spread": [0.0, 0.0, 0.0]}, "other_reactions": [{"equation": "H₂ → H* + H* (one of its paths)", "doubts": ["Some of these results are doubtful; see the notes after them."], "r²SCAN+rVV10": {"top_eV": -0.06, "reaction_energy_eV": -1.05}, "notes_on_the_results": {"doubts": ["Its saddle is very loose, or another motion's."]}}], "notes_on_the_results": {"doubts": ["The program warned of the electronic state or energy of the bound molecule (unconfirmed nonmagnetic state)."]}}}, "comparison": {"about": "These are calculated steps on ideal slabs, and no forecast of whether or where a film grows, even where the methods agree. A rule that we built on such steps called 22 of 50 published cases of selective deposition rightly (44%), where always saying “no selectivity” gets 25. What follows comes from the same states as the rates above. The precursor's uptake is how often an empty site gains it for at least a second. Where the bound molecule stays that long, every collision is assumed to count, less any that a calculated saddle before that state turns back. Otherwise it's the collisions times the chance of its likeliest reaction that leaves its central atom there. It has a range where a product can fall back or carry that atom off, or where the whole molecule, if it ignored its neighbours, would fill most sites but leaves within a second, as the further step that uses that state up takes a second or no time. Where r²SCAN+rVV10 has a by-product leave within that second, its calculated exit is the further step, and gives no range.", "log10_of_the_precursor's_uptake_on_Pt(111)_over_that_on_SiO₂": {"r²SCAN+rVV10": [1.0, 1.8, 2.2], "rev-vdW-DF2": [2.0, 2.5, "0.3 to 2.8"], "optB88-vdW": [0.0, 0.2, "-2.0 to 1.0"], "spread": [2.0, 2.3, 4.2]}, "at_400_C": "By r²SCAN+rVV10, on Pt(111) the precursor binds by 3.3 eV and stays, and is assumed to be taken up at every collision, which is an upper limit, as any barrier on its way in is left out. On SiO₂ the precursor is taken up by reacting (O–H* + MoCl₅ → O–MoCl₄* + HCl), at about 10^2 s⁻¹. On SiO₂ that reaction may have an easier way than the one that is given, so the rate may be too low. Its calculated uptake is at least tenfold faster on Pt(111) by r²SCAN+rVV10 and rev-vdW-DF2, but within tenfold on the two by optB88-vdW. It's over 1 s⁻¹ on both by all 3 methods."}, "run_times": {"about": "Measured hours of all the calculations that this pair draws on, most of which other records share. A card is a GPU.", "programs": ["dft", "dft", "PET-MAD-S 1.6.0", "simple-dftd3 1.7"], "r²SCAN+rVV10": {"core_hours": 950.81}, "rev-vdW-DF2": {"core_hours": 38.5}, "optB88-vdW": {"core_hours": 43.29}, "HSE06-D3(BJ)": {"core_hours": 6.76, "card_hours": 0.06}, "ωB97M-V": {"core_hours": 2.57}, "searches, and other runs": {"core_hours": 95.73, "card_hours": 0.06}}}